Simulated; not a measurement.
{"formula": "BaAg5Cd", "space_group": "I-4m2", "property": "orbital make-up of the electronic states", "method": {"name": "r²SCAN, with Löwdin's projections of the states", "program": "our DFT code", "known_error": "In our tests on 61 crystals, our DFT code and VASP agreed within 0.05 eV on a centre and 1 point on a share nine times in ten, but another choice of orbitals often changes a share by 10 to 60% of itself, and typically moves a centre by 0.1 eV, or by 0.3 for an early metal's d and 0.7 for a metal's p."}, "notes": ["Our DFT code projects the states on free atoms' orbitals, made orthogonal by Löwdin's method, and our own script averages over energy, so counts and shares are approximate.", "A shell's centre is the mean energy of the middle 80% of its filled states, over all its element's atoms, and its marks are the means around their 10% and 90% points. Its count includes its share of the bonds, so a formally empty shell has one too.", "In our tests against measurement (in arXiv:1505.05245 and arXiv:2007.11150), r²SCAN put the d states of Zn and Cd 1.6 to 3.2 eV too high.", "Energies are from the Fermi level, and states are counted down to −12 eV, or −17 for Ba 5p and Cd 4d. A shell may have gaps between its marks, so its centre is a mean and needn't be a level. Weight in a distant band can pull a mark far out, and the centre too.", "Densities of states are of both spins, and are converged to about 5%, except beside narrow peaks and in dips. Those at the Fermi level are averaged over about 0.1 eV, so beside a steep edge they take in its tail.", "The empty d shell of Ba is projected on for the shares, and not for the counts.", "The d shell of Ba is wide enough to take in part of the neighbours' states, so its weight at the Fermi level can be too high.", "These states are calculated without spin–orbit coupling, which would split Ba 5p."], "caution": "Some of these results are doubtful; see the notes after them.", "values": {"filled_shells": {"Ba 5p": {"electrons_per_atom": 6.0, "centre_eV": -13.85, "lower_mark_eV": -13.9, "upper_mark_eV": -13.3}, "Ag 4d": {"electrons_per_atom": 9.9, "centre_eV": -4.86, "lower_mark_eV": -5.7, "upper_mark_eV": -3.9}, "Cd 4d": {"electrons_per_atom": 10.0, "centre_eV": -9.12, "lower_mark_eV": -9.2, "upper_mark_eV": -9.0}}, "states_at_the_fermi_level_per_eV_per_atom": 0.49, "mean_states_per_eV_per_atom_in_ranges_from_the_fermi_level": {"−1.5 to 0 eV": 0.29, "−0.3 to 0 eV": 0.44, "0 to 0.3 eV": 0.43, "0 to 1.5 eV": 0.38}, "shares_at_the_fermi_level_percent": {"Ba 5d": 33, "Ag 4d": 7, "the rest": 60}, "states_at_the_fermi_level_per_eV_per_atom_of_its_element": {"Ba 5d": 1.12, "Ag 4d": 0.046, "Cd 4d": 0.014}}, "structure": {"cell": {"a": 7.356, "c": 5.649}, "sites": [["Ba", "2a", 0, 0, 0], ["Ag", "2c", 0, 0.5, 0.25], ["Ag", "8g", 0.309, 0.309, 0], ["Cd", "2d", 0, 0.5, 0.75]], "relaxed_in": "r²SCAN", "starting_structure": "a calculated one, made by putting other elements into a structure from the Materials Project or the Crystallography Open Database and relaxing it with the learned potential PET-OMat"}, "ground_state": {"method": "r²SCAN", "program": "our DFT code", "energy_above_hull_meV_per_atom": 25, "magnetic_order": "none"}, "notes_on_the_results": {"notes": ["Within 1.5 eV of the Fermi level the density of states, per eV and atom and averaged over about 0.1 eV, is highest (0.52) at +0.05 eV. Within 1.5 eV of the Fermi level it is lowest (0.22) at −1.25 eV.", "The rest of the states lies in shells that aren't named, such as most elements' outer s, or in no orbital, as between the atoms. At the Fermi level it is so large that the named shells are a poor description. Most metals' empty p shells aren't projected on, so their neighbours' counts and shares take in part of that weight.", "The remaining notes are on the crystal's structure and ground state.", "The crystal lies 25 meV per atom above another structure of this formula, one from Alexandria in space group Pnma."]}, "run_times": {"this_property": ["Our DFT code, r²SCAN single point with density of states, 2 runs (7 atoms, 8×8×8 k-mesh, 15×15×15 k-mesh for the density of states): 42 to 50 s each on 16 vCPUs (Intel Xeon).", "Of these, the runs added for the analysis of the shells (methods run: r²SCAN) used 13 vCPU-minutes.", "Of these, the runs added for the analysis of the Fermi level (methods run: r²SCAN) used 11 vCPU-minutes.", "A calculation may also rest on runs that weren't added for it."]}}